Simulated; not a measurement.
{"formula": "MnPd12Sb3", "space_group": "P4/mmm", "property": "electric field gradients and quadrupole couplings", "method": {"name": "r²SCAN", "program": "dft", "known_error": "In our tests on 74 crystals, none a known magnet or with a U, 83 quadrupole couplings lay typically 10% from the measured ones, but small ones can be far off, and in four salts with nearly degenerate d orbitals Fe's Mössbauer splittings were mostly 1.6 to 3 times too large."}, "notes": ["Spin–orbit coupling is left out, which can move the gradients at and beside Sb. In our tests it moved some heavy elements' by next to nothing, and Bi's in Bi₂Se₃ by over half.", "The gradients are those of the magnetic state, whose order, uneven filling of the orbitals or slight distortion can give a site a gradient or an asymmetry that the structure's symmetry forbids. An NQR line leaves out the hyperfine field of that order, which would split it.", "The remaining notes are on the crystal's structure and ground state.", "r²SCAN can give a metal moments that are too large, or that the real one lacks, and can choose the wrong order."], "caution": "Some of these results are doubtful; see the notes after them.", "values": {"sites": null}, "structure": {"cell": {"a": 4.002, "c": 15.895}, "sites": [["Mn", "1a", 0, 0, 0], ["Pd", "1c", 0.5, 0.5, 0], ["Pd", "1d", 0.5, 0.5, 0.5], ["Pd", "2h", 0.5, 0.5, 0.2512], ["Pd", "4i", 0, 0.5, 0.1211], ["Pd", "4i", 0, 0.5, 0.3744], ["Sb", "1b", 0, 0, 0.5], ["Sb", "2g", 0, 0, 0.2392]], "relaxed_in": "r²SCAN", "starting_structure": "a calculated one from the Alexandria database"}, "ground_state": {"method": "r²SCAN", "program": "dft", "energy_above_hull_meV_per_atom": 27, "magnetic_order": "antiferromagnetic", "kind_of_order_is_decided_in_this_method": false}, "notes_on_the_results": {"notes": ["The gradients are for atoms at rest. Vzz is the tensor's principal value of largest size, in 10²¹ V/m², and η its asymmetry. C_Q is the size of eQVzz/h, for ¹²¹Sb, which has spin 5/2 and Q = −543 mb (Stone, IAEA, INDC(NDS)-0833, 2021). A site's number counts its element's sites in the structure's order. None is given as a value, since a gradient at Sb didn't settle.", "The gradient at Sb1 didn't settle, since its Vzz of about +0.54 changes by 0.77 on a coarser mesh of k-points.", "At Sb2, Vzz = +1.24 along c and η = 0, so ¹²¹Sb has C_Q = 16.2 MHz and its highest NQR line at 4.87 MHz. A coarser mesh of k-points changes it by 11%.", "By Löwdin's projections, Sb2's p orbital along the axis of Vzz holds 1.04 electrons, and the two across it 1.04 each on average. These counts move charge from anions to cations, so they compare only between sites with like neighbours, and to about 0.03 electron. In our tests an imbalance of under 0.2 electron followed the gradient poorly.", "Vzz at other sites: Mn +1.17, Pd1 −2.91, Pd2 −9.12, Pd3 −9.11, Pd4 −6.73, Pd5 −8.84.", "At another element's site that isn't called unsure, a coarser mesh of k-points may change the gradient by up to a quarter, or by 0.04 × 10²¹ V/m² where it is small.", "The remaining notes are on the crystal's structure and ground state.", "The magnetic order is undecided, since the lowest states are too close to rank with confidence."]}, "run_times": {"this_property": ["r²SCAN single point with electric field gradients, 2 runs (32 atoms, spin-polarised): 54 s (100 k-points) and 75 s (196 k-points) on 16 vCPUs (Intel Xeon).", "r²SCAN single point (32 atoms, 576 k-points, spin-polarised): 5.2 min on 16 vCPUs (Intel Xeon).", "Together these used 1.9 vCPU-hours."]}}